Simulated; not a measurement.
{"formula": "Mg2MoB6", "space_group": "P6/mmm", "property": "Bader charges", "method": {"name": "r²SCAN, with Bader's analysis of the density", "program": "our DFT code", "known_error": "In our tests on over 100 crystals, our DFT code's and VASP's mean charges of an element differed by 0.01 e in the median, and by about 0.3 e at most, in perchlorates, where our DFT code's match a calculation with all the electrons."}, "notes": ["A Bader charge is not an oxidation state: in a salt it's usually smaller, and in an alloy it also counts how the atoms share the space.", "Our own script averages the atoms' charges, and gives any maximum of the density on a bond between two like atoms of a non-metal or metalloid to those atoms.", "Electrons between the atoms, as in an electride, count as an atom's unless the density has a maximum there."], "caution": "The crystal's structure or ground state is in some doubt; see the notes after the results.", "structure": {"cell": {"a": 5.295, "c": 3.342}, "sites": [["Mg", "2c", "1/3", "2/3", 0], ["Mo", "1a", 0, 0, 0], ["B", "6k", 0.3295, 0, 0.5]], "relaxed_in": "r²SCAN", "starting_structure": "a calculated one from the Alexandria database"}, "values": {"mean_charges_e": {"Mg": 1.69, "Mo": 1.0, "B": -0.73}, "mean_basin_volumes_Å3": {"Mg": 4.6, "Mo": 13.1, "B": 9.8}}, "ground_state": {"method": "r²SCAN", "program": "our DFT code", "energy_above_hull_meV_per_atom": 0, "magnetic_order": "antiferromagnetic"}, "notes_on_the_results": {"notes": ["The remaining notes are on the crystal's structure and ground state.", "Only some starts reach its moments, and DFT often gives such a metal moments that the real one lacks, so this one's may not be real."]}, "run_times": {"this_property": ["Our DFT code, r²SCAN single point with Bader charges (36 atoms, 280 k-points, spin-polarised): 78 s on 16 vCPUs (AMD EPYC)."]}}